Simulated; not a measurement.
{"formula": "Cu2P7", "space_group": "C2/m", "property": "band gap", "method": {"name": "HSE06, without phonons or spin–orbit coupling, but for the values that name the coupling", "program": "dft", "known_error": "In our tests on 80 compounds of Cu or Ag, HSE06 missed the measured gap by 0.35 eV on average, and was usually too narrow."}, "values": {"band_gap_eV": 1.28, "gap_type": "direct", "valence_top_at": "Γ", "conduction_bottom_at": "Γ", "least_direct_gap_eV": 1.28, "band_gap_with_spin_orbit_eV": 1.27}, "structure": {"cell": {"a": 12.646, "b": 7.243, "c": 14.646, "beta": 107.51}, "sites": [["Cu", "4i", 0.0337, 0, 0.3557], ["Cu", "4i", 0.1562, 0, 0.9669], ["Cu", "4i", 0.2813, 0, 0.5732], ["Cu", "4i", 0.3809, 0, 0.2061], ["P", "4i", 0.1042, 0, 0.796], ["P", "4i", 0.2233, 0, 0.4074], ["P", "4i", 0.3462, 0, 0.0442], ["P", "4i", 0.472, 0, 0.6445], ["P", "8j", 0.0192, 0.2538, 0.5781], ["P", "8j", 0.0924, 0.2646, 0.0181], ["P", "8j", 0.1195, 0.3425, 0.1692], ["P", "8j", 0.2017, 0.2422, 0.6225], ["P", "8j", 0.2053, 0.2346, 0.7758]], "relaxed_in": "r²SCAN", "starting_structure": "a calculated one from the Materials Project"}, "ground_state": {"method": "r²SCAN", "program": "dft", "energy_above_hull_meV_per_atom": 0, "band_gap_eV": 0.8, "magnetic_order": "none"}, "notes_on_the_results": {"notes": ["The gap with spin–orbit coupling is HSE06's, less the 0.01 eV that the coupling takes from the gap in r²SCAN on this structure."]}, "run_times": {"this_property": ["HSE06 single point with band energies (36 atoms, 30 k-points, bands at 1 k-point): 35 s on 32 vCPUs (AMD EPYC).", "r²SCAN+SOC single point with band energies (36 atoms, 30 k-points, with a search for the band edges over many further k-points): 42 s on 16 vCPUs (AMD EPYC).", "Together these used 30 vCPU-minutes.", "Of these, the runs added for a study of the band edges with spin–orbit coupling (methods run: r²SCAN+SOC) used 11 vCPU-minutes.", "A calculation may also rest on runs that weren't added for it."]}}